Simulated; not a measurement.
{"formula": "LiInSi2O6", "space_group": "C2/c", "property": "dielectric response", "method": {"name": "r²SCAN perturbation theory, at 0 K", "program": "dft", "known_error": "In our tests against measurements, in r²SCAN, electronic permittivities of main-group and closed-shell compounds were typically 4% too high (65 crystals), and static ones under 20 were 4% off (85, mostly measured at room temperature)."}, "notes": ["The indices and the reflectance, at normal incidence, hold well below the gap and above the vibrations, and the polarisability is by Clausius and Mossotti's relation. A single permittivity is a mean over directions, and the single index and the reflectance follow from the mean electronic permittivity. The principal indices are listed lowest first, and the birefringence is their spread.", "Tensors have x along a and y in the plane of a and b, and a Born tensor is that of the atom at its site's listed position, with a row for each direction of the field. An element's sites are numbered in the structure's order.", "The listed frequencies are harmonic, at Γ and transverse, with each degenerate set given once. Stability away from Γ wasn't calculated.", "The remaining notes are on the crystal's structure and ground state.", "The gap in r²SCAN is typically 20 to 30% too narrow, by our tests."], "structure": {"cell": {"a": 9.813, "b": 9.103, "c": 5.392, "beta": 110.57}, "sites": [["Li", "4e", 0, 0.242, 0.25], ["In", "4e", 0, 0.8918, 0.25], ["Si", "8f", 0.1979, 0.4151, 0.7192], ["O", "8f", 0.1229, 0.083, 0.1641], ["O", "8f", 0.1267, 0.2569, 0.6304], ["O", "8f", 0.1466, 0.4805, 0.9554]], "relaxed_in": "r²SCAN", "starting_structure": "a measured one from the Crystallography Open Database"}, "values": {"static_permittivity": 7.24, "electronic_permittivity": 2.91, "ionic_permittivity": 4.33, "refractive_index": 1.71, "principal_refractive_indices": [1.696, 1.704, 1.717], "birefringence": 0.021, "reflectance_below_the_gap": 0.068, "electronic_polarisability_Å3_per_formula_unit": 10.5, "static_permittivity_tensor": [[7.15, 0, 0.18], [0, 8.15, 0], [0.18, 0, 6.41]], "electronic_permittivity_tensor": [[2.89, 0, -0.03], [0, 2.9, 0], [-0.03, 0, 2.93]], "born_charges_e": [{"site": "Li", "mean": 1.09, "tensor": [[1.01, 0, 0.02], [0, 1.08, 0], [0.02, 0, 1.19]]}, {"site": "In", "mean": 3.27, "tensor": [[3.26, 0, -0.1], [0, 3.34, 0], [-0.11, 0, 3.21]]}, {"site": "Si", "mean": 3.34, "tensor": [[3.32, 0.46, 0.01], [0.2, 3.23, 0.33], [0.02, 0, 3.47]]}, {"site": "O1", "mean": -1.89, "tensor": [[-2.24, -0.25, -0.3], [-0.2, -1.51, 0.11], [-0.29, 0.14, -1.91]]}, {"site": "O2", "mean": -1.8, "tensor": [[-1.69, -0.7, -0.02], [-0.61, -2.28, -0.21], [0, -0.12, -1.44]]}, {"site": "O3", "mean": -1.83, "tensor": [[-1.53, 0.27, 0.35], [0.23, -1.64, -0.72], [0.31, -0.78, -2.32]]}], "infrared_active_frequencies_cm-1": [110, 142, 179, 216, 249, 286, 296, 310, 316, 351, 381, 402, 417, 440, 446, 478, 502, 529, 546, 615, 771, 826, 858, 1002, 1017, 1024, 1057], "permittivity_that_each_adds": [0.03, 0.75, 0.29, 0.12, 0.06, 0.17, 0.29, 0.49, 0.0, 0.1, 0.08, 0.08, 0.04, 0.17, 0.05, 0.7, 0.07, 0.01, 0.02, 0.09, 0.0, 0.03, 0.26, 0.18, 0.1, 0.06, 0.1], "other_optical_frequencies_cm-1": [103, 115, 140, 142, 171, 192, 224, 227, 278, 294, 306, 331, 337, 361, 364, 399, 448, 467, 499, 531, 541, 562, 652, 772, 840, 933, 997, 1005, 1024, 1063], "highest_polar_longitudinal_frequency_cm-1": 1155}, "ground_state": {"method": "r²SCAN", "program": "dft", "energy_above_hull_meV_per_atom": 0, "magnetic_order": "none"}, "notes_on_the_results": {"notes": ["Of the 4.33 that the ions add to the mean permittivity, 0.75 comes from the vibration at 142 cm⁻¹ (kinetic energy 58% O, 28% In and 13% Si), 0.70 from that at 478 cm⁻¹ (56% O, 27% Li and 16% Si) and 0.49 from that at 310 cm⁻¹ (64% Li and 29% O). The polar vibrations' mean frequency, weighted by what each adds and taken over inverse squares, is 251 cm⁻¹.", "The lowest optical vibration's kinetic energy is 71% In, 16% O and 13% Si, and the highest one's 86% O and 14% Si.", "The structure's symmetry forbids piezoelectricity."]}, "run_times": {"this_property": ["r²SCAN DFPT Γ-point phonons, permittivity and Born charges with their ground state (20 atoms, 45 k-points, further k-points of its own for the field's response): 5.8 min on 4 vCPUs (AMD EPYC 7R43)."]}}